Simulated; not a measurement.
{"formula": "ZnGeAsP", "space_group": "Cc", "property": "point defect", "of": {"defect": "C on P's site"}, "method": {"name": "HSE06 supercell at one k-point, with the atoms held where r²SCAN left them after a search in PBEsol, and corrected for its size", "program": "VASP 6.6.1, with our DFT code for the band gap and the permittivities, and pydefect 0.10.1 for the correction"}, "notes": ["Charges from +1 to −1 were calculated, in a supercell of 48 atoms whose images lie 10.3 Å apart. There, at one mean-value k-point, away from Γ, VASP relaxed eleven defect structures with PBEsol, and then, with r²SCAN, the best at each charge that the defect held. A relaxation stops, often at its first step in the second functional, once it is predicted to gain under 4 meV more in the first or 8 meV in the second, and that gain is counted. One that runs out of steps may have up to 50 meV left. The size correction (after Kumagai and Oba) uses a static permittivity of 13.3 to 13.7 by axis.", "Only the nearest neighbours are listed, so longer bonds may be left out.", "A shallow level's depth isn't the hybrid's own, since the model takes its mass and permittivity from the study in r²SCAN.", "The remaining notes are on the crystal's structure and ground state.", "The gap in r²SCAN is typically 20 to 30% too narrow, by our tests."], "caution": "Some of these results are doubtful; see the notes after them.", "structure": {"cell": {"a": 7.87, "b": 7.863, "c": 6.72, "beta": 125.5}, "sites": [["Zn", "4a", 0, 0.1345, 0], ["Ge", "4a", 0.0136, 0.3798, 0.5001], ["As", "4a", 0.1341, 0.1245, 0.7501], ["P", "4a", 0.1317, 0.3781, 0.2505]], "relaxed_in": "r²SCAN", "starting_structure": "a calculated one from the Open Quantum Materials Database"}, "values": {"host_band_gap_eV": 1.61, "stable_charges": [0, -1], "transition_levels": [{"charges": "0/-1", "above_valence_band_eV": 0.03, "below_conduction_band_eV": 1.58, "kind": "shallow acceptor"}]}, "ground_state": {"method": "r²SCAN", "program": "our DFT code", "energy_above_hull_meV_per_atom": 3, "magnetic_order": "none"}, "notes_on_the_results": {"notes": ["VASP then ran HSE06 on two of the defect's structures and on the perfect cell, with the atoms held. Those are the states that were stable in r²SCAN or might become so, and the hybrid hasn't tested any other charge. The valence-band top is the perfect cell's highest level, moved by r²SCAN's step from its k-point to the true top, and the gap of 1.6 eV is HSE06's by our DFT code.", "As the Fermi level rises through the gap, the defect's charge goes from 0 to −1. (0/−1) is shallow: no deeper state of its hole was found, and a hydrogen-like model with a calculated band mass of 0.34 free-electron masses binds it by roughly 0.025 eV. No positive state was found to be stable in the gap.", "Counting from the valence-band top, the study from r²SCAN's energies, in the same gap, has (0/−1) shallow, about 0.025 eV from the valence-band top by a hydrogen-like model.", "At a charge of −1, it has 2 Ge at 1.98 Å and 2 Zn at 2.05 Å, where P had 2 Ge at 2.34 Å and 2 Zn at 2.36 Å.", "In HSE06 some of the charge is in a band at a charge of 0, so that state is left out.", "These further numbers aren't settled. A state at a charge of 0 isn't counted, since some of the charge is in a band. If it is counted, then by HSE06's own states, at 0 and −1, (0/−1) lies 0.03 eV above the valence-band top. The energy of so spread a hole depends on the cell. At its one k-point, the perfect crystal's highest filled level lies 0.24 eV below the valence-band top, and the hole gains up to 0.13 eV by exchange with itself."], "on_the_method": {"known_error": "Only two deep acceptors' levels were checked, which were 0.06 and 0.13 eV deeper than measured."}}, "run_times": {"this_property": ["Our DFT code, r²SCAN single point (8 atoms, 60 k-points): 8 s on 4 vCPUs (AMD EPYC).", "Our DFT code, HSE06 single point with band energies (8 atoms, 100 k-points, bands at 3 k-points): 98 s on 16 vCPUs (AMD EPYC).", "Our DFT code, r²SCAN single point with band energies (8 atoms, 128 k-points, bands at 4 k-points): 13 s on 4 vCPUs (AMD EPYC).", "Our DFT code, r²SCAN DFPT Γ-point phonons, permittivity and Born charges with their ground state (8 atoms, 128 k-points, 432-point k-mesh for the density and further k-points of its own for the field's response): 1.7 min on 16 vCPUs (AMD EPYC).", "pydefect, finite-size charge corrections, 12 runs: 2 to 3 s each on 4 vCPUs (AMD EPYC), summing to 28 s.", "Its runs, timed or not, include those on the perfect crystal, and the semilocal search for the defect's structures."]}}